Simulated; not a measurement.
{"formula": "La2CuAlSe5", "space_group": "Cmc2_1", "property": "orbital make-up of the electronic states", "method": {"name": "r²SCAN, with Löwdin's projections of the states", "program": "our DFT code", "known_error": "In our tests on 61 crystals, our DFT code and VASP agreed within 0.05 eV on a centre and 1 point on a share nine times in ten, but another choice of orbitals often changes a share by 10 to 60% of itself, and typically moves a centre by 0.1 eV, or by 0.3 for an early metal's d and 0.7 for a metal's p."}, "notes": ["Our DFT code projects the states on free atoms' orbitals, made orthogonal by Löwdin's method, and our own script averages over energy, so counts and shares are approximate.", "A shell's centre is the mean energy of the middle 80% of its filled states, over all its element's atoms, and its marks are the means around their 10% and 90% points. Its count includes its share of the bonds, so a formally empty shell has one too.", "Energies are from the valence-band top, and states are counted down to −12 eV, or −17 for La 5d, Al 3p and Se 4p. A shell may have gaps between its marks, so its centre is a mean and needn't be a level. Weight in a distant band can pull a mark far out, and the centre too.", "The shares of the highest filled and the lowest empty state are means over any states that are degenerate with them. Those within 0.3 eV can differ, since a flatter band nearby can outweigh that state.", "The rest of the states lies in shells that aren't named, such as most elements' outer s, or in no orbital, as between the atoms. Most metals' empty p shells aren't projected on, so their neighbours' counts and shares take in part of that weight.", "The d shell of La is wide enough to take in part of the neighbours' states, so its weight in the filled states can be too high.", "The f shell of La is empty in the free atom, so its count is mixed in from other states, and its weight in the filled states depends much on the projection.", "r²SCAN puts the empty f levels of La too low, so their share of the lowest empty states can be too high.", "These states are calculated without spin–orbit coupling, which would split Se 4p.", "The remaining notes are on the crystal's structure and ground state.", "r²SCAN puts Cu's and Ag's filled d levels too high, so such a compound's gap is typically 0.6 to 1.1 eV too narrow, and can close."], "structure": {"cell": {"a": 4.162, "b": 18.023, "c": 11.645}, "sites": [["La", "4a", 0, 0.1131, 0], ["La", "4a", 0, 0.1199, 0.3792], ["Cu", "4a", 0, 0.2519, 0.5667], ["Al", "4a", 0, 0.4049, 0.2119], ["Se", "4a", 0, 0.0419, 0.6315], ["Se", "4a", 0, 0.3035, 0.3511], ["Se", "4a", 0, 0.311, 0.0443], ["Se", "4a", 0, 0.3575, 0.686], ["Se", "4a", 0, 0.4917, 0.3885]], "relaxed_in": "r²SCAN", "starting_structure": "a calculated one from the Alexandria database"}, "values": {"filled_shells": {"La 5d": {"electrons_per_atom": 1.8, "centre_eV": null, "lower_mark_eV": null, "upper_mark_eV": -1.2}, "La 4f": {"electrons_per_atom": 0.2, "centre_eV": -1.75, "lower_mark_eV": -3.7, "upper_mark_eV": -0.6}, "Cu 3d": {"electrons_per_atom": 9.7, "centre_eV": -2.09, "lower_mark_eV": -3.6, "upper_mark_eV": -0.9}, "Al 3p": {"electrons_per_atom": 1.7, "centre_eV": null, "lower_mark_eV": null, "upper_mark_eV": -2.0}, "Se 4p": {"electrons_per_atom": 4.6, "centre_eV": -2.72, "lower_mark_eV": -4.9, "upper_mark_eV": -0.9}}, "shares_within_0.3_eV_of_the_valence_band_top_percent": {"Se 4p": 68, "Cu 3d": 20, "La 5d": 4, "La 4f": 3, "Al 3p": 1, "the rest": 4}, "shares_within_0.3_eV_of_the_conduction_band_bottom_percent": {"La 5d": 59, "Se 4p": 13, "La 4f": 12, "Cu 3d": 3, "Al 3p": 1, "the rest": 12}, "shares_of_the_highest_filled_state_percent": {"Se 4p": 72, "Cu 3d": 17, "La 5d": 4, "La 4f": 3, "the rest": 4}, "shares_of_the_lowest_empty_state_percent": {"La 5d": 59, "Se 4p": 15, "La 4f": 8, "Cu 3d": 5, "Al 3p": 1, "the rest": 12}}, "ground_state": {"method": "r²SCAN", "program": "our DFT code", "energy_above_hull_meV_per_atom": 29, "magnetic_order": "none"}, "notes_on_the_results": {"notes": ["Part of La 5d lies far down, among the s bands, which pull its lower mark down to −11.0 eV, and can pull its centre too, which comes out at −3.40 eV, so neither is given as a value.", "Part of Al 3p lies far down, among the s bands, which pull its lower mark down to −13.1 eV, and can pull its centre too, which comes out at −6.35 eV, so neither is given as a value."]}, "run_times": {"this_property": ["Our DFT code, r²SCAN single point with density of states (18 atoms, 108 k-points, 980-point k-mesh for the density of states): 2.4 min on 16 vCPUs (AMD EPYC)."]}}